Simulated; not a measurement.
{"formula": "MgCdTe2", "space_group": "R3m", "property": "point defect", "of": {"defect": "Li on Cd's site"}, "method": {"name": "HSE06 supercell at one k-point, with the atoms held where r²SCAN+rVV10 left them after a search in PBEsol, and corrected for its size", "program": "VASP 6.6.1, with our DFT code for the band gap and the permittivities, and pydefect 0.10.1 for the correction", "known_error": "Only two deep acceptors' levels were checked, which were 0.06 and 0.13 eV deeper than measured."}, "notes": ["Charges from +1 to −1 were calculated, in a supercell of 48 atoms whose images lie 12.1 Å apart. There, at one mean-value k-point, away from Γ, VASP relaxed eight defect structures with PBEsol, and then, with r²SCAN+rVV10, the best at each charge that the defect held. A relaxation stops, often at its first step in the second functional, once it is predicted to gain under 4 meV more in the first or 8 meV in the second, and that gain is counted. One that runs out of steps may have up to 50 meV left. The size correction (after Kumagai and Oba) uses a static permittivity of 8.6 to 8.7 by axis.", "This Li has no valence electron left to give once the defect's charge is −1, so at +1 the further holes are on the host's atoms, some of which may have formed a new bond. Only the nearest neighbours are listed, so longer bonds may be left out.", "The remaining notes are on the crystal's structure and ground state.", "The gap in r²SCAN+rVV10 is typically 20 to 30% too narrow, by our tests.", "With spin–orbit coupling a gap in r²SCAN+rVV10 is usually too narrow, so it needn't be nearer the real one than the gap without."], "caution": "Some of these results are doubtful; see the notes after them.", "values": {"host_band_gap_eV": 2.22, "stable_charges": [1, -1], "further_charges_may_be_stable": true, "transition_levels": [{"charges": "+1/-1", "above_valence_band_eV": 0.12, "below_conduction_band_eV": 2.09}]}, "structure": {"cell": {"a": 4.585, "c": 22.399}, "sites": [["Mg", "3a", 0, 0, 0], ["Cd", "3a", 0, 0, 0.4986], ["Te", "3a", 0, 0, 0.3725], ["Te", "3a", 0, 0, 0.8755]], "relaxed_in": "r²SCAN+rVV10", "starting_structure": "a calculated one from the Alexandria database"}, "ground_state": {"method": "r²SCAN+rVV10", "program": "our DFT code", "energy_above_hull_meV_per_atom": 2, "magnetic_order": "none"}, "notes_on_the_results": {"notes": ["VASP then ran HSE06 on three of the defect's structures and on the perfect cell, with the atoms held. Those are the states that were stable in r²SCAN or might become so, and the hybrid hasn't tested any other charge. The valence-band top is the perfect cell's highest level, moved by r²SCAN's step from its k-point to the true top, and the gap of 2.2 eV is HSE06's by our DFT code. These values leave out spin–orbit coupling, which narrows the ground state's gap by 0.26 eV.", "As the Fermi level rises through the gap, the defect's charge goes from +1 to −1. (+1/−1) lies 0.12 eV above the valence-band top and 2.09 eV below the conduction-band bottom. It takes more than one electron at once, but there the charge 0 lies 0.01 eV higher by a hydrogen-like estimate, so near that a negative U isn't shown.", "Counting from the valence-band top, the study from r²SCAN+rVV10's energies, in the same gap, has (0/−1) shallow, about 0.11 eV from the valence-band top by a hydrogen-like model.", "At a charge of −1, it has 4 Te at 2.73 Å, where Cd had 4 Te at 2.82 Å. At a charge of +1, it has 4 Te at 2.62 to 2.79 Å, where Cd had 4 Te at 2.82 Å, and lies 0.6 Å off the site, and 2 Te atoms have moved 0.9 Å off their sites.", "In HSE06 some of the charge is in a band at a charge of 0, so that state is left out.", "These further numbers aren't settled. A state at a charge of 0 isn't counted, since some of the charge is in a band. If it is counted, then by HSE06's own states, at +1, 0 and −1, (+1/0) lies 0.06 eV above the valence-band top, and (0/−1) lies 0.19 eV above the valence-band top. The energy of so spread a hole depends on the cell. At its one k-point, the perfect crystal's highest filled level lies 0.11 eV below the valence-band top, and the hole gains up to 0.08 eV by exchange with itself.", "A charge of 0 came out stable in r²SCAN, and here its energy is only an estimate, so the level that skips it may be false."]}, "run_times": {"this_property": ["Our DFT code, r²SCAN single point, 2 runs (4 atoms): 4 s (64 k-points) and 8 s (256 k-points) on 4 vCPUs (AMD EPYC).", "Our DFT code, r²SCAN single point with band energies, 3 runs (4 atoms): from 4 s (196 k-points, bands at 4 k-points) to 11 s (64 k-points, bands at 68 k-points) on 4 vCPUs (AMD EPYC), summing to 20 s.", "Our DFT code, HSE06 single point (4 atoms, 64 k-points): 15 s on 16 vCPUs (AMD EPYC).", "Our DFT code, r²SCAN DFPT Γ-point phonons, permittivity and Born charges with their ground state (4 atoms, 108 k-points, 500-point k-mesh for the density and further k-points of its own for the field's response): 48 s on 4 vCPUs (AMD EPYC).", "pydefect, finite-size charge corrections, 9 runs: 2 to 3 s each on 4 vCPUs, summing to 19 s.", "Its runs, timed or not, include those on the perfect crystal, and the semilocal search for the defect's structures."]}}